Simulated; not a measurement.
{"formula": "Ca2NiPt4Si3", "space_group": "P-4m2", "property": "band gap", "method": {"name": "HSE06, without phonons or spin–orbit coupling", "program": "dft", "known_error": "In our tests HSE06 closed several narrow gaps, of up to 0.3 eV, and an optical one of 0.75 eV. A zero can also be false where the real crystal has a lower symmetry."}, "caution": "The crystal's structure or ground state is in some doubt; see the notes after the results.", "values": {"band_gap_eV": 0.0}, "structure": {"cell": {"a": 4.139, "c": 10.023}, "sites": [["Ca", "2g", 0, 0.5, 0.2409], ["Ni", "1a", 0, 0, 0], ["Pt", "1c", 0.5, 0.5, 0.5], ["Pt", "1d", 0, 0, 0.5], ["Pt", "2g", 0, 0.5, 0.8658], ["Si", "1b", 0.5, 0.5, 0], ["Si", "2g", 0, 0.5, 0.6326]], "relaxed_in": "r²SCAN", "starting_structure": "a calculated one from the Alexandria database"}, "ground_state": {"method": "r²SCAN", "program": "dft", "energy_above_hull_meV_per_atom": 76, "band_gap_eV": 0.0, "band_gap_with_spin_orbit_eV": 0.0, "magnetic_order": "ferromagnetic", "kind_of_order_is_decided_in_this_method": false}, "notes_on_the_results": {"notes": ["Neither spin has a gap at the Fermi level in HSE06.", "The remaining notes are on the crystal's structure and ground state.", "The magnetic order is undecided, since the lowest states are too close to rank with confidence. DFT often gives a metal weak moments that the real one lacks, so this one's may not be real."]}, "run_times": {"this_property": ["HSE06 single point with band energies (10 atoms, 147 k-points, bands at 9 k-points, spin-polarised): 1.9 min on 16 vCPUs (AMD EPYC).", "HSE06 single point (10 atoms, 147 k-points, spin-polarised): 88 s on 16 vCPUs (AMD EPYC).", "Together these used 54 vCPU-minutes."]}}